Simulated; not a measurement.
{"fragment": "CH3C(CH)NCHC", "formula": "C5H5N", "face": "CoSi₂(111)", "about": "Part of a network of reactions for the thermal atomic layer deposition of CoSi2 on itself. The slab was cut from the crystal at rev-vdW-DF2's lattice (a = 5.349 Å), and is 10.7 Å thick, with its lowest 50% of atoms held and Si outermost. In rev-vdW-DF2 it had the lowest surface energy of 18 endings of 9 low-index faces that aren't polar, each in its smallest cell, at chemical potentials midway between those of the film's equilibria with its two neighbouring solids. In rev-vdW-DF2's tests of this slab with Cl, CO and an adatom, a finer k-mesh than the energies' moved an energy of adsorption by up to 0.02 eV (1.6%), a wider cell (where the site was the same) by 0.01 eV (1.2%), and more held layers by 0.09 eV (7.5%), where the percentages are of those energies' mean size.", "method": "Plane-wave PAW DFT. rev-vdW-DF2 made the structures and vibrations, from starts that learned potentials proposed, and r²SCAN+rVV10, optB88-vdW and RPBE are single points on those structures. optB88-vdW is close kin to rev-vdW-DF2, so their agreement shows little, and RPBE has no dispersion, so it binds large fragments too weakly. A star marks what is adsorbed. Each fragment is alone in its cell on a clean face, where a film that grows is crowded and rough. Energies are electronic, with no zero-point energy unless they say so. The slab is Co36Si72, with its lowest 54 atoms held, in a cell of 1.12 nm² by 27.5 Å, with a dipole correction. Its k-mesh is 2×2 shifted for structures and 3×3 shifted for energies, which are extrapolated from a Gaussian smearing of 0.2 eV. Each energy had a search for lower electronic states. rev-vdW-DF2's also tested for a magnet, and the other methods have spin only where it found one. Free molecules and solids were relaxed in rev-vdW-DF2 too, in cells and meshes of their own, and each method has one cutoff for them and the slab. Atoms count as bonded within 1.22 times the sum of their covalent radii plus 0.1 Å, and hollows of different stacking aren't told apart. Wavenumbers are with the slab held still, so by the reduced mass the stretch of a bond to one of its atoms is too low, by up to about half where that atom is much the lighter.", "search": "The learned potential PET-MAD relaxed 112 starts, which were made by docking it at random sites. It then tried 96 changes to the lowest. Another learned potential relaxed 144 more starts. DFT relaxed 2 of the proposed structures.", "known_errors": ["Against 9 binding energies of H, O and small molecules on Ru, Rh and Ir, derived from measurements, the mean absolute error was 0.33 eV (29% of the mean size) in rev-vdW-DF2, 0.49 (43%) in r²SCAN+rVV10, 0.33 (29%) in optB88-vdW and 0.29 (25%) in RPBE. In rev-vdW-DF2, all of them were too strong. RPBE's error is mostly that of NH₃ and two alkanes, which it binds too weakly or not at all. In rev-vdW-DF2, 7 differences between them of over 0.2 eV (0.61 on average) were 25% off, and 100% had the right sign. So rev-vdW-DF2 missed our pass mark (0.2 eV and 25%, with differences under 50% off and 85% right in sign). Trends between faces are barely tested. No measured case had a halogen, a precursor or a large ligand, or was on Mo or a compound.", "A random 75 early fragments were searched again, about three times as hard and from another seed. In rev-vdW-DF2 that found a state over 0.1 eV lower (3% of a mean formation energy) in 6 of them, by at most 0.8 eV. The larger ones among them had had about 50 to 65 starts on PET-MAD, where later ones have 112."], "first_starts_that_became_something_else_on_PET-MAD": {"cyclo[C(CH3)CHCCHN]*": 7, "CH3C(CH)NCCH*": 4, "cyclo[CCHN(C(CH)(CH3))]*": 1, "cyclo[C(CH3)CHN(CHC)]*": 1}, "formation_energy_eV": {"reaction": "5 CH4(g) + NH3(g) → CH3C(CH)NCHC* + 9 H2(g)", "rev-vdW-DF2": 5.78, "r²SCAN+rVV10": 6.42, "optB88-vdW": 5.74, "RPBE": 7.58, "range": "1.84 eV, 29% of their mean size (0.68 eV without RPBE)", "signs": "agree"}, "in_rev-vdW-DF2": {"bonded": "C to 1 Co and 1 Si (×2); N to 1 Si", "bonds_to_the_slab_Å": {"C1–Si(s)": [1.83], "C1–Co(s)": [1.97], "N4–Si(s)": [1.84], "C6–Si(s)": [1.95], "C6–Co(s)": [2.05]}, "own_bonds_Å": {"C1–C2": 1.35, "C2–N4": 1.43, "N4–C5": 1.33, "C5–C6": 1.44, "C5–C8": 1.5}, "bader_charge_e": -2.1, "bader_charges_e": {"C1": -0.94, "C2": 0.29, "N4": -1.44, "C5": 0.54, "C6": -0.74, "C8": 0.02}, "work_function_eV": {"clean": 5.15, "with_it": 4.21}, "d_band_centre_of_the_bonded_atoms_when_clean_eV": -1.26, "largest_move_of_a_slab_atom_Å": 0.24, "poses_and_their_eV_above_it_on_the_structures_mesh": [["C to 1 Co and 1 Si (×2); N to 1 Si", 0.0], ["C to 1 Co and 1 Si (×2); N to 1 Si", 0.29]], "structure_Å": "C1 0.00 0.00 1.12; C2 0.41 0.81 2.12; H3 0.10 0.77 3.17; N4 1.25 1.87 1.68; C5 2.37 2.37 2.19; C6 3.21 3.16 1.32; H7 3.81 3.90 1.87; C8 2.76 2.04 3.60; H9 1.98 2.35 4.31; H10 3.71 2.53 3.87; H11 2.89 0.95 3.69; Co(s) 0.70 0.12 -0.71; Si(s) -1.24 -1.01 0.23; Si(s) 0.76 2.32 -0.03; Co(s) 2.61 3.48 -0.61; Si(s) 4.49 2.30 0.12"}, "run_times": ["a search for a fragment's poses with the learned potential PET-MAD (119 atoms): 781 s on 16 vCPUs (AMD EPYC).", "relaxations with a learned potential, and not DFT (119 atoms): 21 s on one shared H100.", "rev-vdW-DF2 relaxation of a slab, 3 runs (108 to 119 atoms): 32 to 93 s each on 16 vCPUs (AMD EPYC).", "rev-vdW-DF2 single point on a slab, with a search for lower electronic states, 3 runs (108 to 119 atoms): 19 to 292 s each on 16 vCPUs (AMD EPYC).", "r²SCAN+rVV10 single point on a slab, with a search for lower electronic states, 2 runs (108 to 119 atoms): 115 to 225 s each on 16 vCPUs (AMD EPYC, Intel Xeon).", "optB88-vdW single point on a slab, with a search for lower electronic states, 2 runs (108 to 119 atoms): 45 to 84 s each on 16 vCPUs (AMD EPYC).", "RPBE single point on a slab, with a search for lower electronic states, 2 runs (108 to 119 atoms): 34 to 63 s each on 16 vCPUs (AMD EPYC, Intel Xeon).", "rev-vdW-DF2 force constants of an adsorbate by finite differences in the DFT code, 2 runs (119 atoms): 477 to 617 s each on 16 vCPUs (AMD EPYC)."]}